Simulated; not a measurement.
{"formula": "Mg2PN3", "space_group": "Cmc2_1", "property": "point defect", "of": {"defect": "interstitial Cu"}, "method": {"name": "r²SCAN supercell at one k-point, searched from several starting structures in PBEsol, relaxed in VASP, given its energies by single points in our DFT code, corrected for its size, and set against HSE06's band edges", "program": "VASP 6.6.1 for the supercells' structures, with our DFT code for their energies, our DFT code for the band edges and the permittivity, and pydefect 0.10.1 for the correction", "known_error": "This sort of defect wasn't checked systematically, but donors' levels deeper than 0.1 eV were 0.4 eV from measured ones on average, and anion vacancies' 0.6 eV; formation energies were 0.5 eV off for Schottky and Frenkel pairs, nearly all in halides, and a like calculation of neutral oxygen vacancies was 0.8 eV off. All those tests but the oxygen vacancies' had VASP's energies for the supercells, and not our DFT code's. The cells weren't relaxed again in our DFT code, which would usually change the energies only slightly."}, "notes": ["Charges from +3 to −4 were calculated, in a supercell of 72 atoms whose images lie 9.7 Å apart. There, at one mean-value k-point, away from Γ, VASP relaxed 50 defect structures with PBEsol, and then, with r²SCAN, the best at each charge that the defect held. A relaxation stops, often at its first step in the second functional, once it is predicted to gain under 4 meV more in the first or 8 meV in the second, and that gain is counted. One that runs out of steps may have up to 50 meV left. The size correction (after Kumagai and Oba) uses a static permittivity of 7.4 to 12.8 by axis.", "Each charge's spin was chosen in PBEsol, at a k-point that splits degenerate levels, so a higher one may be the true one. Only its likeliest places were calculated, so a lower one may have been missed. Only the nearest neighbours are listed, so longer bonds may be left out. HSE06 often makes so wide a gap too narrow, by a few tenths of an eV or, in the widest, by over 2 eV, so levels may lie further from one edge or both than is given, and one just inside the true gap may be missed. The edges' error also passes into the formation energies of charged states, and of those with a shallow or localised carrier.", "The remaining notes are on the crystal's structure and ground state.", "The gap in r²SCAN is typically 20 to 30% too narrow, by our tests."], "values": {"host_band_gap_eV": 5.06, "stable_charges": null, "transition_levels": [{"charges": "+2/+1", "above_valence_band_eV": 0.95, "below_conduction_band_eV": 4.12}, {"charges": "+1/0", "above_valence_band_eV": null, "below_conduction_band_eV": null}], "formation_energy_with_fermi_level_at_valence_band_top_eV": {"+2": 1.48, "+1": 2.42, "0": null}, "formation_energy_with_fermi_level_in_mid_gap_eV": 4.95, "growth_for_these_energies": {"favours_the_defect": "most", "chemical_potentials_from_elements_at_0_K_eV": {"Cu": 0.0}, "in_equilibrium_with": ["elemental Cu"]}, "unpaired_electrons": {"+2": 1, "+1": 0, "0": 1}}, "structure": {"cell": {"a": 9.723, "b": 5.653, "c": 4.708}, "sites": [["Mg", "8b", 0.1633, 0.1662, 0], ["P", "4a", 0, 0.338, 0.478], ["N", "4a", 0, 0.3901, 0.1236], ["N", "8b", 0.1405, 0.1968, 0.5498]], "relaxed_in": "r²SCAN", "starting_structure": "a calculated one from the Materials Project"}, "ground_state": {"method": "r²SCAN", "program": "our DFT code", "energy_above_hull_meV_per_atom": 0, "magnetic_order": "none"}, "notes_on_the_results": {"notes": ["Aligned by the mean electrostatic potential, HSE06's valence-band top lies 0.64 eV below r²SCAN's, and its conduction-band bottom 0.12 eV above r²SCAN's, whose gap is 4.30 eV with the supercell's settings. Unless it is said below, a deep level stays put while those edges move, so its depth changes by that edge's shift.", "The formation energies and levels are from single points in our DFT code with r²SCAN, at the same k-point, on the structures that VASP relaxed: the perfect cell's and the defect's at charges of +3, +2, +1, 0, −1, −2 and −3, and also as the trapped electron distorts it. The elements' energies are our DFT code's too, as the chemical potentials are. The structures, the spins, the orbitals that decide which states count and the relaxation that follows a capture are VASP's. So are r²SCAN's own gap and band edges above.", "The charges' crossing (+1/−2) lies 3.77 eV above the valence-band top.", "At a charge of +1, it has 4 N at 2.04 to 2.27 Å, 4 Mg at 2.32 to 2.47 Å and 2 P at 2.32 to 2.37 Å. At a charge of +2, with one unpaired electron and 44% of the atoms' spin on one Cu, it has 4 N at 1.99 to 2.10 Å, 2 P at 2.28 to 2.43 Å and 2 Mg at 2.34 Å. At a charge of −2, with one unpaired electron and 71% of the atoms' spin on one P and two N, it has 3 N at 1.81 to 2.00 Å and 1 P at 2.19 Å, and one P atom has moved 1.5 Å away from it. At a charge of −3, it has 3 N at 1.82 to 1.98 Å and 1 P at 2.18 Å, and one P atom has moved 1.5 Å away from it. At a charge of 0 the defect has the localised electron. 36% of its orbital is on one Cu, with 29% in all on two N nearby. The Cu's 5 bonds to N, of 2.04 to 2.50 Å, change by between −0.01 and +0.36 Å. The Cu moves 0.20 Å relative to those neighbours.", "At a charge of −1 it or the atoms near it can rearrange, but the best such structure that was found seems to miss being stable by 0.12 eV (which isn't settled) where it comes nearest: it has 2 N at 1.76 to 1.86 Å and 1 P at 2.04 Å, and one P atom has moved 1.3 Å away from it.", "The following capture's numbers are only for information, and aren't settled, since the energy of one of its two charges isn't. At a charge of −2 the defect can capture a hole from the valence-band top, which frees 3.67 eV. The atoms then move, and give 1.08 eV to phonons, so the emission peaks at 2.58 eV. Of that relaxation, 0.31 eV is the correction for the cell's size, mostly for the ions' polarisation beyond it. The motion and its forces are only those within the cell. By the forces that set off that motion, the phonons' mean energy is 70 meV, and so the Huang–Rhys factor is 15. That makes the band 0.65 eV wide at half its height in the cold, and 0.69 eV at 300 K. The two states' parabolas cross 1.5 eV up, which is the classical barrier to capture without light. Any error in HSE06's gap passes into these energies. This capture is at the level (−1/−2), 3.67 eV above the valence-band top and 1.40 eV below the conduction-band bottom. That isn't among the levels above, since the state at a charge of −1 seems to miss being stable by 0.12 eV (which isn't settled) where it comes nearest. In that state, it has 2 N at 1.76 to 1.86 Å and 1 P at 2.04 Å, and one P atom has moved 1.3 Å away from it.", "Where Cu has a partly filled d or f shell, its levels are less sure, since r²SCAN misplaces such a shell. At charges of +3, +1, −1 and −3, 27 of the structures began with this Cu exchanged with a nearby Mg or P. Low-lying results were relaxed at neighbouring charges too. The promising ones were relaxed with r²SCAN too, and were to count only where they lay over 0.05 eV below the best other structure. In VASP's runs with r²SCAN, those led to a lower structure than the rest of the search did, by 0.41 eV at −1, 2.24 eV at −2 and 3.65 eV at −3. At −1, −2 and −3 this Cu has taken the place of one P, and lies 0.79 to 0.86 Å from that site. So the defect is there really Cu on P's site, with an interstitial P 2.04 to 2.19 Å away. At −2 that P has 2 N at 1.65 to 1.69 Å. No barrier between the forms was calculated, so a higher one may persist, with other levels. Not every stable charge has that form, and a level between two forms holds only in equilibrium, since the atoms have to change places. At +1 two structures with this Cu as an ordinary interstitial are about equally low, so which of them the defect takes is uncertain. Once this Cu has the site of one Mg or P, and that atom lies about 3.3 Å away or more, the two are taken as separate defects, and aren't counted here. Those may together cost less.", "Where this defect's charge is −3, an atom has left its site, or a carrier lies some way off, so the defect has no clear centre. The size correction's point charge is then put at whichever of several places, among the defect's parts, makes the correction largest. One point charge describes so extended a defect only roughly, so that energy and its levels are less sure.", "This method gives each carrier all of its band edge's move from r²SCAN to HSE06, or none of it, though a carrier may really take a part. Carriers that several atoms near the defect share are given none, which may leave the calculated state too low at a charge of +3 and +2. So the energy at a charge of +3 turns on that, and isn't settled.", "At a charge of 0 the electron settles deeply on Cu, whose empty levels r²SCAN may put far too low, so that charge's energy and levels aren't settled. The closed shell at a charge of −1 came out unstable beside a stable open one, from whose structure it wasn't started. So a lower form or spin of it may have been missed, and its energy and levels aren't settled. Whether a charge more negative than 0 is stable isn't known, since that turns on an energy that this method can't give.", "These numbers aren't settled, and are only for information. The charges that came out stable are +2, +1, 0, −2 and −3. With the Fermi level at the valence-band top, the formation energy came out at 1.82 eV at a charge of +3, 6.17 eV at 0, 10.07 eV at −1, 13.74 eV at −2 and 17.99 eV at −3. A localised carrier's energy is from an orbital of the distorted cell without it, and moves with its band edge from r²SCAN to HSE06. Counted from the valence-band top, the runs put the level (+1/0) at 3.75 eV, the level (0/−2) at 3.78 eV and the level (−2/−3) at 4.25 eV."]}, "run_times": {"this_property": ["Our DFT code, r²SCAN single point, 10 runs: from 4 s (12 atoms, 72 k-points) to 30 s (73 atoms, 1 k-point, charged cell) on 4 vCPUs, summing to 3.1 min.", "Our DFT code, HSE06 single point with band energies (12 atoms, 48 k-points, bands at 5 k-points): 20 s on 16 vCPUs (AMD EPYC).", "Our DFT code, r²SCAN single point with band energies, 2 runs (12 atoms, 126 k-points): 8 s (bands at 4 k-points) and 9 s (bands at 16 k-points) on 4 vCPUs.", "Our DFT code, r²SCAN DFPT Γ-point phonons, permittivity and Born charges with their ground state (12 atoms, 72 k-points, further k-points of its own for the field's response): 19 s on 16 vCPUs (Intel Xeon).", "pydefect, finite-size charge corrections, 67 runs: 1 to 4 s each on 4 vCPUs, summing to 2.7 min.", "Its runs, timed or not, include those on the perfect crystal, and any on an element, but not those behind its hull of competing phases."]}}